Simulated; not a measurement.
{"formula": "Pb(OH)Br", "space_group": "Pnma", "property": "band gap", "method": {"name": "HSE06, without phonons or spin–orbit coupling, but for the values that name the coupling", "program": "dft", "known_error": "In our tests on ten halides of Tl or Pb, HSE06 without spin–orbit coupling missed the measured gap by 0.3 eV on average, either way."}, "notes": ["HSE06's band edges were sought on its k-mesh, at points where the ground state's bands lie at or near their edges, and where its own levels pointed to a narrower gap. So a place that symmetry doesn't fix is usually taken from those bands, and is only rough.", "The change that spin–orbit coupling makes to the gap is from HSE06 made self-consistent with it.", "In our tests on five halides of Tl or Pb, HSE06's gap with the coupling was 0.4 to 1.0 eV narrower than the measured one.", "Coordinates of k are in the reciprocal axes of the conventional cell."], "values": {"band_gap_eV": 4.11, "gap_type": "indirect", "valence_top_at": "near k = (0, 0.31, 0)", "conduction_bottom_at": "near k = (0.33, 0, 0)", "least_direct_gap_eV": 4.16, "least_direct_gap_at": "near k = (0.25, 0, 0)", "band_gap_with_spin_orbit_eV": 3.77, "gap_type_with_spin_orbit": "indirect, but nearly direct", "least_direct_gap_with_spin_orbit_eV": 3.79}, "structure": {"cell": {"a": 7.447, "b": 4.11, "c": 10.078}, "sites": [["Pb", "4c", 0.1954, 0.25, 0.0822], ["O", "4c", 0.3794, 0.25, 0.4612], ["H", "4c", 0.3018, 0.25, 0.3842], ["Br", "4c", 0.4418, 0.25, 0.8187]], "relaxed_in": "r²SCAN", "starting_structure": "a calculated one from the Materials Project"}, "ground_state": {"method": "r²SCAN", "program": "dft", "energy_above_hull_meV_per_atom": 0, "band_gap_eV": 3.61, "band_gap_with_spin_orbit_eV": 3.25, "magnetic_order": "none"}, "run_times": {"this_property": ["HSE06 single point with band energies, 2 runs (16 atoms): 17 s (16 k-points, bands at 5 k-points) and 18 s (30 k-points, bands at 7 k-points) on 16 vCPUs (AMD EPYC).", "HSE06+SOC single point with band energies (16 atoms, 16 k-points, bands at 5 k-points): 2.2 min on 16 vCPUs (AMD EPYC).", "Together these used 44 vCPU-minutes."]}}